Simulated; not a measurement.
{"formula": "Ba2Sr(BO3)2", "space_group": "C2/m", "property": "Seebeck coefficient against doping and temperature", "of": {"carriers": "holes"}, "method": {"name": "Boltzmann equation at a constant relaxation time, on HSE06's bands with spin–orbit coupling, as our own script fitted them to its levels and r²SCAN's", "program": "The DFT code and BoltzTraP2 26.3.1", "known_error": "In our only tests with gaps over 1 eV in r²SCAN, on three oxides and TiCoSb, whose gaps reach 2.2 eV, it fell short of all 14 measured coefficients, typically by a third."}, "notes": ["BoltzTraP2 interpolated the bands from 209 k-points that symmetry leaves distinct, and misses further points near the edges by about 1 meV.", "Each mass is that of one parabolic band with as many holes and the same conductivity or Seebeck coefficient.", "While one sign of carrier conducts, the coefficient depends on how the relaxation time changes with energy, and not on its length. The second set of values has scattering in proportion to the density of states, which in doped crystals missed measurements by more, nearly always falling short, and sometimes had the wrong sign.", "Doping only moves the Fermi level in the static crystal's bands, which is crude at 10²¹ per cm³. Phonon drag and polarons are left out, and whether the crystal can be so doped or so heated isn't calculated.", "The remaining notes are on the crystal's structure and ground state.", "The gap in r²SCAN is typically 20 to 30% too narrow, by our tests."], "caution": "Some of these results are doubtful; see the notes after them.", "values": {"net_doping_per_cm3": [1e+18, 1e+19, 1e+20, 1e+21], "seebeck_coefficient_microvolt_per_K": {"300 K": [676, 478, 282, 117], "600 K": [779, 581, 384, 197], "900 K": [825, 627, 429, 234]}, "seebeck_coefficient_with_scattering_by_density_of_states_microvolt_per_K": {"300 K": [632, 434, 236, 41], "600 K": [710, 512, 314, 123], "900 K": [767, 569, 371, 178]}, "seebeck_coefficient_by_axis_microvolt_per_K": {"best conducting": {"300 K": [677, 479, 283, 119], "600 K": [782, 584, 387, 200], "900 K": [828, 630, 432, 237]}, "second": {"300 K": [670, 472, 276, 106], "600 K": [766, 567, 370, 182], "900 K": [810, 612, 414, 218]}, "third": {"300 K": [811, 614, 420, 232], "600 K": [894, 696, 497, 295], "900 K": [906, 708, 510, 308]}}, "conductivity_over_relaxation_time_1e18_per_ohm_m_s": {"300 K": [0.0098, 0.098, 0.96, 7.8], "600 K": [0.0065, 0.064, 0.64, 5.6], "900 K": [0.0046, 0.046, 0.46, 4.2]}, "conductivity_over_relaxation_time_by_axis_1e18_per_ohm_m_s": {"best conducting": {"300 K": [0.019, 0.19, 1.8, 15], "600 K": [0.013, 0.13, 1.2, 11], "900 K": [0.0092, 0.091, 0.91, 8.4]}, "second": {"300 K": [0.01, 0.1, 1.0, 7.9], "600 K": [0.0063, 0.063, 0.62, 5.3], "900 K": [0.0042, 0.042, 0.42, 3.8]}, "third": {"300 K": [0.0002, 0.0021, 0.022, 0.34], "600 K": [0.0004, 0.004, 0.041, 0.45], "900 K": [0.00045, 0.0045, 0.046, 0.47]}}, "fermi_level_below_the_valence_band_top_eV": {"300 K": [-0.15, -0.09, -0.03, 0.06], "600 K": [-0.36, -0.24, -0.12, 0.01], "900 K": [-0.6, -0.42, -0.24, -0.05]}, "conductivity_mass_in_electron_masses": {"300 K": [2.9, 2.9, 2.9, 3.6], "600 K": [4.4, 4.4, 4.4, 5.0], "900 K": [6.1, 6.1, 6.2, 6.7]}, "seebeck_mass_in_electron_masses": {"300 K": [4.1, 4.1, 4.1, 4.3], "600 K": [4.6, 4.6, 4.6, 4.7], "900 K": [4.4, 4.4, 4.4, 4.3]}, "highest_power_factor_over_relaxation_time_1e10_W_per_m_K2_s": {"300 K": 11, "600 K": 22, "900 K": 23}, "doping_at_that_power_factor_per_cm3": {"300 K": 6e+20, "600 K": 1e+21, "900 K": 1e+21}, "seebeck_coefficient_at_that_power_factor_microvolt_per_K": {"300 K": 146, "600 K": 197, "900 K": 234}, "gap_of_these_bands_eV": 5.33}, "structure": {"cell": {"a": 9.827, "b": 5.492, "c": 6.896, "beta": 119.61}, "sites": [["Ba", "4i", 0.2063, 0, 0.683], ["Sr", "2a", 0, 0, 0], ["B", "4i", 0.4485, 0, 0.2555], ["O", "4i", 0.2882, 0, 0.1666], ["O", "8j", 0.0303, 0.2825, 0.2946]], "relaxed_in": "r²SCAN", "starting_structure": "a calculated one, made by putting other elements into a structure from the Materials Project or the Crystallography Open Database and relaxing it with the learned potential PET-OMat"}, "ground_state": {"method": "r²SCAN", "program": "dft", "energy_above_hull_meV_per_atom": 0, "magnetic_order": "none"}, "notes_on_the_results": {"notes": ["The bands are r²SCAN's, corrected by a fit to HSE06's own levels at 54 k-points. Near the edges the fit misses a point that is left out of it by about 2 meV, on average.", "The bands have a gap of 5.33 eV, against a gap of 4.24 eV in r²SCAN with spin–orbit coupling.", "Within 0.3 eV of their top, the valence bands have maxima at the zone-boundary point k = (0, 0, 0.5) (one valley) and at Γ (one valley, 0.08 eV lower). Here k is in the reciprocal axes of the conventional cell. Valleys with a barrier of under 15 meV between them count as one.", "The values without an axis are for grains of all orientations side by side. In so low a symmetry the axes are the conductivity's principal ones, which are found anew at each doping and temperature. It can conduct under 5% as well along the third as it does at best, so the coefficient there is of little use.", "The highest power factor is sought among the dopings of 10¹⁷ to 10²¹ per cm³ that give the coefficient the carriers' own sign, and leave the Fermi level within 0.5 eV of the gap. At 600 and 900 K it is still rising at one of those limits."]}, "run_times": {"this_property": ["r²SCAN+SOC single point with band energies, 5 runs (11 atoms, 60 k-points): from 17 s (bands at 40 k-points) to 26 s (bands at 122 k-points) on 16 vCPUs (Intel Xeon), summing to 1.7 min.", "Gaussian-process model of a hybrid's correction to the bands, 3 runs: 1 to 2 s each on 4 vCPUs (AMD EPYC), summing to 4 s.", "HSE06+SOC single point with band energies, 2 runs (11 atoms, 36 k-points, light settings): 43 s (bands at 18 k-points) and 81 s (bands at 23 k-points) on 16 vCPUs (Intel Xeon).", "BoltzTraP2, band interpolation and Boltzmann transport (11 atoms, 10 bands, 209 irreducible k-points): 6 s on 4 vCPUs (AMD EPYC).", "BoltzTraP2, band interpolation and search for valleys (11 atoms, 10 bands, 209 irreducible k-points): 3 s on 4 vCPUs (AMD EPYC).", "Together these used 61 vCPU-minutes."]}}